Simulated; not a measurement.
{"formula": "La2Fe5Co12", "space_group": "R-3m", "property": "relaxed structure and formation energy", "method": {"name": "r²SCAN", "program": "dft", "known_error": "On magnetic metals in our tests, it missed measured formation enthalpies by 0.08 eV per atom and volumes by 2% on average. Its competing phases and elements may have used any of our builds. Put on one zero, their energies agreed within 0.13 meV per atom in nine of ten, but about one magnetic run in fifty ended in another state."}, "notes": ["A learned potential took the relaxation's first steps, and DFT finished it. No distortion of lower symmetry was looked for, except any that an order of spins or orbitals brings, so the crystal may be unstable against one.", "The hull is built from a list of measured and predicted phases of these elements, in the same method. Most of those were relaxed by a learned potential and then loosely by DFT, which in a few left the potential's cell as it was.", "In our tests the cohesive energies of 22 transition metals missed by 0.4 eV per atom on average, and a compound carries its elements' errors in proportion.", "The states at the Fermi level are averaged over about 0.1 eV.", "A label such as Fe1 counts that element's sites, in the structure's order.", "Our list of phases has no other structure of this formula, so none was compared.", "r²SCAN puts the magnetic metals Cr, Fe and Co too low in energy beside many of their compounds, so one that has been made can seem unstable, most of all where that element is among its competing phases. In our tests, the formation energies of CoSb, Co₂P, Zr₂Co, HfCo₂, FeGe, FeSi and Cr₃Si lay about 0.1 to 0.2 eV per atom above measured ones, but those of Pt's alloys with Cr or Fe (CrPt₃, FePt, FePt₃ and Fe₃Pt) lay about as far below.", "r²SCAN can give a metal moments that are too large, or that the real one lacks, and can choose the wrong order."], "values": {"formation_energy_eV_per_atom": -0.005, "energy_above_hull_meV_per_atom": 126, "cohesive_energy_eV_per_atom": 4.63, "band_gap_eV": 0.0, "states_at_fermi_level_per_eV_per_atom": 0.81, "unenhanced_sommerfeld_coefficient_mJ_per_K2_per_mol_of_atoms": 1.9, "density_g_per_cm3": 8.16, "volume_Å3_per_atom": 13.54, "magnetic_order": "ferromagnetic", "kind_of_order_is_decided_in_this_method": true, "net_moment_μB_per_formula_unit": 32.88, "dimensions_of_bonding": 3, "is_polar": false, "nearest_neighbours_Å": {"Fe–Fe": 2.34, "Co–Co": 2.4, "Fe–Co": 2.41, "La–Co": 3.07}, "neighbours": {"La": "15 Co (6 at 3.07, 3 at 3.09 and 6 at 3.20 Å), 4 Fe (1 at 3.09 and 3 at 3.29 Å) and 1 La at 3.84 Å", "Fe1": "4 Fe (1 at 2.34 and 3 at 2.61 Å), 9 Co (3 at 2.60 and 6 at 2.67 Å) and 1 La at 3.09 Å", "Fe2": "8 Co (4 at 2.41 and 4 at 2.43 Å), 2 Fe at 2.61 Å and 2 La at 3.29 Å [icosahedron]", "Co1": "6 Co (2 at 2.40, 2 at 2.48 and 2 at 2.70 Å), 4 Fe (2 at 2.41 and 2 at 2.67 Å) and 2 La at 3.07 Å [distorted icosahedron]", "Co2": "3 Fe (2 at 2.43 and 1 at 2.60 Å), 6 Co (2 at 2.48, 2 at 2.50 and 2 at 2.70 Å) and 3 La (1 at 3.09 and 2 at 3.20 Å) [distorted icosahedron]"}, "lowest_mixture_of_other_formulas": [{"formula": "Fe3Co4", "space_group": "I4/mmm", "share_of_atoms": 0.614, "formation_energy_eV_per_atom": -0.189, "structure_is_from": "Alexandria"}, {"formula": "LaCo3", "space_group": "R-3m", "share_of_atoms": 0.351, "formation_energy_eV_per_atom": -0.036, "structure_is_from": "Alexandria"}, {"formula": "LaCo", "space_group": "P6_3/mmc", "share_of_atoms": 0.035, "formation_energy_eV_per_atom": -0.07, "structure_is_from": "our own calculations"}], "energy_above_that_mixture_meV_per_atom": 126}, "structure": {"cell": {"a": 8.488, "c": 12.371}, "sites": [["La", "6c", 0, 0, 0.3446], ["Fe", "6c", 0, 0, 0.0947], ["Fe", "9d", 0.5, 0, 0.5], ["Co", "18f", 0.2824, 0, 0], ["Co", "18h", 0.1638, 0.8362, 0.1738]], "relaxed_in": "r²SCAN", "before_relaxation": {"source": "a calculated one from the Alexandria database", "space_group": "R-3m", "cell": {"a": 8.462, "c": 12.356}, "sites": [["La", "6c", 0, 0, 0.3439], ["Fe", "6c", 0, 0, 0.0949], ["Fe", "9d", 0.5, 0, 0.5], ["Co", "18f", 0.2839, 0, 0], ["Co", "18h", 0.1652, 0.8348, 0.1764]]}}, "notes_on_the_results": {"notes": ["The formation energy is relative to double hcp La, ferromagnetic bcc Fe and ferromagnetic fcc Co (lower in r²SCAN than its usual form).", "The relaxed crystal is itself among the listed phases, one from Alexandria."]}, "run_times": {"relaxation_and_ground_state": ["The learned potential PET-OMat, first guess at the structure, which DFT may not use (19 atoms): 8 s on 4 vCPUs (AMD EPYC).", "r²SCAN single point (19 atoms, 50 k-points, spin-polarised): 2.1 min on 4 vCPUs (Intel Xeon).", "r²SCAN single point (19 atoms, 196 k-points, spin-polarised, light settings): 69 s on 16 vCPUs (Intel Xeon).", "r²SCAN relaxation, 3 runs (spin-polarised): from 48 s (19 atoms, 175 k-points, 6 steps) to 7.5 min (38 atoms, 96 k-points, 14 steps) on 16 vCPUs (Intel Xeon), summing to 9.1 min.", "r²SCAN single point (19 atoms, 196 k-points, light settings): 26 s on 4 vCPUs (Intel Xeon).", "r²SCAN single point, 15 runs (spin-polarised): from 10 s (19 atoms, 196 k-points, light settings) to 3.4 min (38 atoms, 192 k-points) on 16 vCPUs, summing to 10 min.", "r²SCAN single point with band energies (19 atoms, 400 k-points, bands at 110 k-points, spin-polarised): 77 s on 16 vCPUs (Intel Xeon).", "Together these used 6.0 vCPU-hours."]}}